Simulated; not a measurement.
{"film": "amorphous Nb₂O₅", "guest": "K", "charge": "+1", "method": "Plane-wave PAW DFT in our DFT code, at Γ, in fixed periodic cells with one added atom of the guest. Many starts were proposed by a learned potential, and r²SCAN found every structure here, with a cutoff of 330 eV, coarse grids and a held total spin. Energies are single points at those structures, with a free spin and the program's search for lower electronic states, in r²SCAN, r²SCAN+rVV10 and PBEsol at 570 eV, and in HSE06 and DD-PBE0 at 510 eV. (The cutoffs are smooth, and the program's warnings quote their upper ends, 10% higher.) Another method may prefer another site, spin or path than r²SCAN's. DD-PBE0 is PBE0 with 1/ε∞ of exact exchange, here 0.21. A full shell with a wide gap was tested for a magnetic state only in r²SCAN. There is no spin–orbit coupling, and no thermal or zero-point term. A cell's highest filled and lowest empty Kohn–Sham levels are given where they lie at the guest, shifted for its images, which can put them outside the gap.", "cells": "The film is modelled by 6 periodic cells, with no surface, which were chosen from 8 for a low energy and a wide gap. First the learned potential PET-MAD-S 1.6 quenched them from the melt at a median rate of about 60 K/ps, with springs to keep hot anions from pairing. r²SCAN, in an earlier build of our DFT code, then aged each by keeping whichever of over 100 local disturbances lowered it, and r²SCAN+rVV10 relaxed it to zero stress. This record uses 2 of them.", "check_against_measurements": "This film and charge haven't been checked. In the method's main check, which it missed, singly charged ions' barriers in SiO₂ and As₂Se₃ were about a quarter too low. Six looser comparisons were from 56% too low to 31% too high, and four disputed or doubtful measurements were missed by factors of 2 to 9.", "known_errors": "Cells' barriers scatter by a median 21% of their mean. A missed chain leaves a barrier too high, and a missed site too low. Searched twice as hard from another seed, 11 barriers under 2.8 eV moved by a mean of 7% (37% at worst). Higher ones are usually too high: 11 moved by a mean of 12% (39% at worst), mostly downwards. The RPA, at r²SCAN's structures, differed from 113 full shells' barriers by a mean of 4%, and VASP's r²SCAN from 14 barriers by 1%. In cells four times as large, 9 barriers at charge +1 moved by a mean of 1.4%, and 3 other saddles weren't found again. Real films have rarer and deeper traps, and other defects, than a few small cells do.", "film_alone": {"atoms_in_a_cell": {"Nb": 30, "O": 75}, "density_g_per_cm3": 4.68, "r²SCAN_permittivity_at_Γ_as_a_median_of_three_cells": {"static": 28.26, "optical": 4.8}, "gap_at_Γ_eV": {"r²SCAN": 3.12, "r²SCAN+rVV10": 3.12, "PBEsol": 2.72, "HSE06": 4.12, "DD-PBE0": 4.53}}, "definitions": "A cell's barrier is the highest top on the lowest chain of hops found that takes the guest from its lowest site to a site at least 10 Å away, and counts from the lowest site. The search, in r²SCAN, pulled the guest from the low sites in many directions, ran elastic bands between some of them, converged the saddles that mattered, and relaxed to both sides of each. The other methods were run only at the first site and r²SCAN's one or two highest tops, so they can miss their own highest. It's that atom's own barrier, with no field and no other defect. The charge is the whole cell's, and the barrier has no correction for its images. The film's strain energy is that of its atoms as they stand, with the guest taken away, over the untouched film. Its lasting change compares the last site with the first, each emptied and relaxed. Two of the film's atoms count as bonded up to 0.33 Å over their covalent radii's sum, unless both are Si, Ge, B or P and they share two or more N, O or C neighbours. A bond is listed as broken or made only if their distance also changes by over 0.5 Å, and a metal's contacts with metals, Si or Ge aren't listed.", "this_charge's_mean_energy_over_the_stablest_at_mid-gap_eV": {"r²SCAN": 0.0, "HSE06": 0.0}, "mean_barrier_eV": {"r²SCAN": 2.44, "r²SCAN+rVV10": 2.43, "PBEsol": 2.2, "HSE06": 2.49, "DD-PBE0": 2.47}, "methods_spread_percent_of_r²SCAN's": 12, "methods_agree_on_the_cells'_order": true, "rates": {"about": "log₁₀ of the rate a second of such a move, from each method's mean barrier, with an assumed prefactor of 10¹³ a second, no field, and the film and the charge unchanged. An error of 0.2 eV is 1.5 powers of ten at 400 °C.", "100 °C": {"r²SCAN": -20.0, "r²SCAN+rVV10": -19.8, "PBEsol": -16.7, "HSE06": -20.6, "DD-PBE0": -20.4, "r²SCAN's_slowest_and_fastest_cells": [-28.7, -11.3]}, "400 °C": {"r²SCAN": -5.3, "r²SCAN+rVV10": -5.2, "PBEsol": -3.5, "HSE06": -5.6, "DD-PBE0": -5.5, "r²SCAN's_slowest_and_fastest_cells": [-10.1, -0.5]}}, "by_cell": {"cell 1": {"search": "19 paths that a learned potential proposed, 579 pulls and 13 bands met 107 sites and 48 converged saddles, in 18,835 force calls, of which the last 9,252 gained little or nothing.", "barrier_eV": {"r²SCAN": 3.09, "r²SCAN+rVV10": 3.07, "PBEsol": 2.7, "HSE06": 3.13, "DD-PBE0": 3.12, "RPA on r²SCAN's orbitals, at Γ only, with a screening cutoff of 400 eV": 3.01}, "r²SCAN": {"lowest_site": {"film's_bonds_changed": {"broken": {"Nb–O": 1}}, "neighbours_Å": "O 2.65, O 2.74, O 2.74, O 2.77, O 2.80, O 2.95, O 2.98, O 3.07, O 3.12", "guest's_Bader_charge_e": 0.88, "cell's_moment_μB": 0, "film's_strain_energy_eV": 0.32, "atoms_within_3.6_Å_of_the_guest_xyz": "O -1.51 0.89 1.99; O -0.10 -1.71 2.14; O 0.83 -2.58 -0.41; O 0.69 1.29 -2.35; O 2.09 1.85 0.16; O 2.76 -0.62 -0.82; O -2.92 -0.54 0.26; O -2.05 1.44 -1.78; O -0.29 3.08 -0.44; Nb 1.38 2.73 -1.36; O 0.80 0.57 3.36; Nb -0.11 -3.37 1.08; Nb -0.76 -0.57 3.43; O -1.76 -3.06 0.49; Nb 2.22 -2.28 -1.66"}, "highest_top": {"distance_from_the_lowest_site_Å": 5.4, "film's_bonds_changed_since_then": {"made": {"Nb–O": 1}}, "neighbours_Å": "O 2.33, O 2.36, O 2.45, O 2.53, O 2.61, O 2.74, O 2.75, O 3.09", "guest's_Bader_charge_e": 0.8, "cell's_moment_μB": 0, "film's_strain_energy_eV": 1.25, "atoms_within_3.6_Å_of_the_guest_xyz": "O 0.28 2.23 0.63; O -0.33 -2.08 1.06; O 0.09 -1.58 -1.87; O 0.60 1.17 -2.16; O -0.74 0.64 2.41; O -2.35 -1.07 -0.91; O 1.53 -0.30 2.27; Nb -0.93 -2.60 -0.65; Nb -0.04 2.67 -1.26; Nb 1.08 1.64 2.32; O -2.00 1.89 -1.42; Nb 0.59 -0.37 -3.42; Nb 1.13 -2.15 2.52"}, "hops": [{"top_eV": 2.46, "neighbours_at_the_top_Å": "O 2.32, O 2.40, O 2.50, O 2.54, O 2.55, O 2.94, O 2.95", "next_site_eV": 1.24, "neighbours_there_Å": "O 2.52, O 2.52, O 2.58, O 2.71, O 2.71, O 2.72, O 2.76, O 2.79, O 2.89, O 3.19", "guest_moves_Å": 4.5, "film's_largest_move_Å": 0.6, "lesser_sites_passed": 1}, {"top_eV": 2.53, "neighbours_at_the_top_Å": "O 2.31, O 2.38, O 2.42, O 2.49, O 2.66, O 2.76", "next_site_eV": 1.17, "neighbours_there_Å": "O 2.41, O 2.48, O 2.51, O 2.51, O 2.61, O 2.66, O 2.72, O 3.24", "guest_moves_Å": 3.2, "film's_largest_move_Å": 0.4, "lesser_sites_passed": 2}, {"top_eV": 1.86, "neighbours_at_the_top_Å": "O 2.38, O 2.42, O 2.50, O 2.52, O 2.60, O 2.88, O 3.23, O 3.25", "next_site_eV": 1.02, "neighbours_there_Å": "O 2.47, O 2.49, O 2.60, O 2.64, O 2.70, O 2.72, O 2.75, O 3.12, O 3.13", "guest_moves_Å": 4.6, "film's_largest_move_Å": 0.4, "lesser_sites_passed": 1}, {"top_eV": 3.09, "neighbours_at_the_top_Å": "O 2.33, O 2.36, O 2.45, O 2.53, O 2.61, O 2.74, O 2.75, O 3.09", "next_site_eV": 1.73, "neighbours_there_Å": "O 2.42, O 2.53, O 2.57, O 2.59, O 2.62, O 2.64, O 2.72, O 2.74, O 3.21", "guest_moves_Å": 3.8, "film's_largest_move_Å": 1.1}, {"top_eV": 2.56, "neighbours_at_the_top_Å": "O 2.39, O 2.42, O 2.46, O 2.47, O 2.52, O 2.68, O 2.70, O 3.09", "next_site_eV": 0.8, "neighbours_there_Å": "O 2.55, O 2.59, O 2.62, O 2.68, O 2.73, O 2.81, O 2.82, O 3.12, O 3.25", "guest_moves_Å": 6.3, "film's_largest_move_Å": 1.1, "lesser_sites_passed": 1}], "film's_bonds_changed_at_the_end": {"made": {"Nb–O": 1}}, "lasting_change_in_the_film_eV": 0.0}}, "cell 2": {"search": "204 pulls and 17 bands met 64 sites and 16 converged saddles, in 6,898 force calls, of which the last 4,018 gained little or nothing.", "barrier_eV": {"r²SCAN": 1.8, "r²SCAN+rVV10": 1.79, "PBEsol": 1.69, "HSE06": 1.85, "DD-PBE0": 1.83}, "r²SCAN": {"lowest_site": {"film's_bonds_changed": "none", "neighbours_Å": "O 2.58, O 2.62, O 2.74, O 2.76, O 2.81, O 3.04, O 3.11, O 3.27, O 3.28", "guest's_Bader_charge_e": 0.87, "cell's_moment_μB": 0, "film's_strain_energy_eV": 0.37, "atoms_within_3.6_Å_of_the_guest_xyz": "O -0.18 -2.46 0.74; O -1.69 1.40 1.42; O 0.93 2.39 0.96; O -2.17 -0.40 -1.65; O 0.12 1.21 -2.53; O -2.01 -1.22 1.93; O 2.42 -1.96 0.03; O 1.44 -1.11 2.72; O -1.20 2.90 -0.96; Nb 1.39 -2.64 1.63; Nb -1.02 3.12 1.05; O 2.58 -0.24 -2.30; Nb -1.04 -0.37 -3.41"}, "highest_top": {"distance_from_the_lowest_site_Å": 3.2, "film's_bonds_changed_since_then": "none", "neighbours_Å": "O 2.46, O 2.53, O 2.67, O 2.71, O 2.76, Nb 2.86, O 3.00, O 3.03, O 3.05", "guest's_Bader_charge_e": 0.84, "cell's_moment_μB": 0, "film's_strain_energy_eV": 0.92, "atoms_within_3.6_Å_of_the_guest_xyz": "O -2.23 -0.36 -0.95; O -0.93 -2.26 0.68; O 1.73 2.03 -0.15; O 1.59 0.27 2.17; O -0.58 1.53 -2.22; Nb 2.67 0.70 0.75; O 2.86 -0.77 -0.46; O -1.16 -0.09 2.80; O -0.48 -2.19 -2.08; Nb -2.08 -2.18 -0.77; Nb -2.22 1.90 -1.31; O -3.12 1.73 0.46"}, "hops": [{"top_eV": 1.8, "neighbours_at_the_top_Å": "O 2.46, O 2.53, O 2.67, O 2.71, O 2.76, Nb 2.86, O 3.00, O 3.03, O 3.05", "next_site_eV": 1.05, "neighbours_there_Å": "O 2.42, O 2.50, O 2.54, O 2.56, O 2.73, O 2.75, O 2.81, O 3.12", "guest_moves_Å": 4.9, "film's_largest_move_Å": 0.3}, {"top_eV": 1.62, "neighbours_at_the_top_Å": "O 2.41, O 2.53, O 2.55, O 2.71, O 2.72, O 3.22", "next_site_eV": 0.32, "neighbours_there_Å": "O 2.50, O 2.61, O 2.65, O 2.68, O 2.71, O 2.74, O 2.90, O 3.18, O 3.23", "guest_moves_Å": 3.2, "film's_largest_move_Å": 0.3}, {"top_eV": 1.39, "neighbours_at_the_top_Å": "O 2.52, O 2.66, O 2.68, O 2.71, O 2.73, O 2.74, O 2.89, O 3.06, O 3.28", "next_site_eV": 0.55, "neighbours_there_Å": "O 2.53, O 2.69, O 2.69, O 2.70, O 2.70, O 2.73, O 2.87, O 3.11", "guest_moves_Å": 0.0, "film's_largest_move_Å": 2.2}, {"top_eV": 0.89, "neighbours_at_the_top_Å": "O 2.55, O 2.61, O 2.62, O 2.67, O 2.70, O 2.74, O 2.87, O 3.16", "next_site_eV": 0.12, "neighbours_there_Å": "O 2.69, O 2.74, O 2.74, O 2.76, O 2.97, O 3.17, O 3.17, O 3.19", "guest_moves_Å": 3.6, "film's_largest_move_Å": 0.9, "lesser_sites_passed": 2}, {"top_eV": 0.8, "neighbours_at_the_top_Å": "O 2.52, O 2.64, O 2.67, O 2.88, O 2.95, O 3.07, O 3.25", "next_site_eV": 0.52, "neighbours_there_Å": "O 2.47, O 2.50, O 2.77, O 2.77, O 2.77, O 2.90, O 2.94, O 3.04, O 3.21", "guest_moves_Å": 3.0, "film's_largest_move_Å": 0.9, "lesser_sites_passed": 2}, {"top_eV": 1.18, "neighbours_at_the_top_Å": "O 2.40, O 2.46, O 2.52, O 2.70, O 2.77, O 2.80, O 2.89", "next_site_eV": 0.48, "neighbours_there_Å": "O 2.48, O 2.52, O 2.55, O 2.58, O 2.75, O 2.79, O 2.90, O 3.08, O 3.15", "guest_moves_Å": 2.6, "film's_largest_move_Å": 2.2, "lesser_sites_passed": 2}], "film's_bonds_changed_at_the_end": {"made": {"Nb–O": 1}}, "lasting_change_in_the_film_eV": 0.0}}}, "run_times": ["further relaxations at one charge, in r²SCAN at the searches' cutoff, in our DFT code, 2 runs (106 atoms): 769 to 885 s each on 8 vCPUs (AMD EPYC).", "a stretch of the search for hops, in r²SCAN at the searches' cutoff, in our DFT code, 6 runs (106 atoms): 468 to 7,810 s each on 16 vCPUs (AMD EPYC, Intel Xeon).", "searches for saddles and their ends with a learned potential, and not DFT, 2 runs (106 atoms): 466 to 675 s each on one shared H100.", "saddles from proposed paths, in r²SCAN at the searches' cutoff, in our DFT code (106 atoms): 6,378 s on 8 vCPUs (Intel Xeon).", "a stretch of the search for hops, in r²SCAN at the searches' cutoff, in our DFT code (106 atoms): 923 s on one H100.", "single points in r²SCAN, with the search for lower states, in our DFT code, 6 runs (105 to 106 atoms): 144 to 1,050 s each on 8 vCPUs (AMD EPYC, Intel Xeon).", "single points in r²SCAN, then r²SCAN+rVV10, then PBEsol, with the search for lower states, in our DFT code, 5 runs (106 atoms): 119 to 316 s each on 8 vCPUs (AMD EPYC, Intel Xeon).", "single points in HSE06, then DD-PBE0, with the search for lower states, in our DFT code, 5 runs (106 atoms): 15 to 27 s each on one H100.", "relaxations of the film with the guest taken out, in r²SCAN at the searches' cutoff, in our DFT code, 2 runs (105 atoms): 95 to 1,309 s each on 4 vCPUs (AMD EPYC, Intel Xeon).", "single point with r²SCAN, then the RPA, in our DFT code, 2 runs (106 atoms): 40 to 42 s each on one H100."]}